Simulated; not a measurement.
{"formula": "FeGa2S4", "space_group": "I-42m", "property": "orbital make-up of the electronic states", "method": {"name": "r²SCAN, with Löwdin's projections of the states", "program": "our DFT code", "known_error": "In our tests on 61 crystals, our DFT code and VASP agreed within 0.05 eV on a centre and 1 point on a share nine times in ten, but another choice of orbitals often changes a share by 10 to 60% of itself, and typically moves a centre by 0.1 eV, or by 0.3 for an early metal's d and 0.7 for a metal's p."}, "notes": ["Our DFT code projects the states on free atoms' orbitals, made orthogonal by Löwdin's method, and our own script averages over energy, so counts and shares are approximate.", "A shell's centre is the mean energy of the middle 80% of its filled states, over all its element's atoms, and its marks are the means around their 10% and 90% points. Its count includes its share of the bonds, so a formally empty shell has one too.", "Energies are from the valence-band top, and states are counted down to −12 eV, or −17 for Ga 4s, Ga 4p and S 3p. A shell may have gaps between its marks, so its centre is a mean and needn't be a level. Weight in a distant band can pull a mark far out, and the centre too.", "The shares of the highest filled and the lowest empty state are means over any states that are degenerate with them. Those within 0.3 eV can differ, since a flatter band nearby can outweigh that state.", "The rest of the states lies in shells that aren't named, such as most elements' outer s, or in no orbital, as between the atoms. Most metals' empty p shells aren't projected on, so their neighbours' counts and shares take in part of that weight.", "The remaining notes are on the crystal's structure and ground state.", "r²SCAN can choose the wrong magnetic order, or give one to a crystal that really has none."], "caution": "The crystal's structure or ground state is in some doubt; see the notes after the results.", "structure": {"cell": {"a": 5.178, "c": 10.967}, "sites": [["Fe", "2a", 0, 0, 0], ["Ga", "4d", 0, 0.5, 0.25], ["S", "8i", 0.2437, 0.2437, 0.3759]], "relaxed_in": "r²SCAN", "starting_structure": "a calculated one from the Alexandria database"}, "values": {"filled_shells": {"Fe 3d": {"electrons_per_atom": 6.4, "centre_eV": -2.95, "lower_mark_eV": -4.9, "upper_mark_eV": -0.4}, "Ga 4s": {"electrons_per_atom": 1.0, "centre_eV": -8.4, "lower_mark_eV": -14.3, "upper_mark_eV": -4.9}, "Ga 4p": {"electrons_per_atom": 1.7, "centre_eV": null, "lower_mark_eV": null, "upper_mark_eV": -2.7}, "S 3p": {"electrons_per_atom": 4.7, "centre_eV": -3.49, "lower_mark_eV": -6.3, "upper_mark_eV": -1.5}}, "shares_within_0.3_eV_of_the_valence_band_top_percent": {"Fe 3d": 86, "S 3p": 6, "Ga 4p": 3, "Ga 4s": 3, "the rest": 2}, "shares_within_0.3_eV_of_the_conduction_band_bottom_percent": {"Fe 3d": 79, "S 3p": 7, "Ga 4s": 4, "Ga 4p": 3, "the rest": 7}, "shares_of_the_highest_filled_state_percent": {"Fe 3d": 85, "S 3p": 7, "Ga 4p": 5, "Ga 4s": 1, "the rest": 2}, "shares_of_the_lowest_empty_state_percent": {"Fe 3d": 62, "Ga 4s": 15, "S 3p": 9, "Ga 4p": 1, "the rest": 13}}, "ground_state": {"method": "r²SCAN", "program": "our DFT code", "energy_above_hull_meV_per_atom": 0, "magnetic_order": "antiferromagnetic"}, "notes_on_the_results": {"notes": ["Part of Ga 4p lies far down, among the s bands, which pull its lower mark down to −13.7 eV, and can pull its centre too, which comes out at −6.99 eV, so neither is given as a value.", "The remaining notes are on the crystal's structure and ground state.", "Without a U, the gap in r²SCAN of a compound with moments on an open d shell can be several times too narrow."]}, "run_times": {"this_property": ["Our DFT code, r²SCAN single point with density of states (14 atoms, 6×6×6 k-mesh, 12×12×12 k-mesh for the density of states, spin-polarised): 2.5 min on 16 vCPUs (AMD EPYC)."]}}